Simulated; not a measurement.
{"guest": "Ti", "face": "Al₃Ta(110)", "about": "Ti in place of Al, from the face inwards. That bears on whether it gathers at the face of a growing film of Al3Ta, or is buried in it. The face was cut from the crystal with a = 3.85, c = 8.55 Å, with Al outermost.", "method": "Plane-wave PAW DFT in VASP 6.6.1, with its usual datasets at 450 eV. rev-vdW-DF2 made the structures, from the proposals of the learned potential PET-MAD. RPBE, BEEF-vdW and r²SCAN+rVV10 are single points on those, with all lengths scaled to each one's own lattice. The face is an ideal one, in a small cell with no other defect, and energies are electronic unless they say otherwise. The slab is Al42Ta12, 10.8 Å thick with its lowest 18 atoms held, in a cell of 0.70 nm² by 24.4 Å. Its k-mesh is 3×3 for structures and 4×4 shifted for energies, which are extrapolated from a Gaussian smearing of 0.2 eV, and have a dipole correction. The slab's runs have no spin, and each state was tested for a magnet from one start in rev-vdW-DF2. Against rev-vdW-DF2's, lengths are +0.9% in RPBE, +0.2% in BEEF-vdW, -0.5% in r²SCAN+rVV10. The guest is counted from solid Ti, and the atom that it replaces from solid Al, which needn't be in equilibrium with this compound.", "search": "One Al atom was replaced in each of 4 of its planes, which belong to 2 unlike sublattices. Energies are compared within each. At each site, PET-MAD relaxed 32 starts up to 1.5 Å off the site, and DFT the lowest one or two that stayed within 2.4 Å of it and left the other atoms on theirs. Any structure in which whole planes of the film had slid was set aside, even if lower, since these values are for the unfaulted film. The guest may be lower between the atoms, on top of the face, or where a neighbour has filled the site, none of which is sought here, and nor is any barrier.", "known_errors": ["Our check against measurements, mostly quoted ones, had only lone atoms in pure metals, with no halogen and only two on a lattice site. It added the interstitials' zero-point energies. For the deepest H's energy against the enthalpy of solution in the bulk, in 14 cases (H), rev-vdW-DF2 was off by a mean 0.11 eV (24% of their mean size), and by 21% in the changes between them, which met our mark. The first figure is 42% in RPBE, 52% in BEEF-vdW and 23% in r²SCAN+rVV10. For the face's state against the deepest, beside the enthalpy of segregation, in 15 cases (C, S, Si and H), rev-vdW-DF2 was off by a mean 0.29 eV (23% of their mean size), and by 56% in the changes between them, which missed our mark. The first figure is 25% in RPBE, 25% in BEEF-vdW and 30% in r²SCAN+rVV10. Those on a lattice site were off by 0.70 eV (50%) and 0.75 eV (79%), against measurements that we had marked beforehand as weak.", "In random samples, the differences between a case's states and tops moved by a mean 0.01 eV (1% of their mean size) and at most 0.10 eV, in 174 cases, with two more k-points each way in rev-vdW-DF2. Lone atoms' formation energies then moved by a mean 0.01 eV (1% of their mean size) and at most 0.14 eV, in 171 cases. The Bader charges' grid wasn't tested.", "Our DFT code, a second code with its own datasets, differed on the energies between states and tops by a mean 0.02 eV (1% of their mean size) and at most 0.14 eV, in 122 cases, and in r²SCAN+rVV10 by a mean 0.02 eV (1% of their mean size) and at most 0.15 eV, in 122 cases. It didn't repeat the formation energies.", "On lattice sites, a larger slab moved those differences in rev-vdW-DF2 by a mean 0.11 eV (13% of their mean size) and at most 0.53 eV, in 18 cases, and the formation energies by a mean 0.09 eV (5% of their mean size) and at most 0.59 eV, in 20 cases.", "Between the atoms, a larger slab moved those differences in rev-vdW-DF2 by a mean 0.08 eV (4% of their mean size) and at most 0.37 eV, in 9 cases, and the formation energies by a mean 0.05 eV (4% of their mean size) and at most 0.20 eV, in 9 cases.", "With three times the starts, on the same potential, 1 of 119 states and 1 of 15 tops were new or over 0.05 eV lower."], "sites": [{"site_under_the_outermost_atoms_Å": 0.0, "sublattice": "A", "the_guest_lies": "in the site", "formation_energy_eV": {"rev-vdW-DF2": 1.16, "RPBE": 1.03, "BEEF-vdW": 1.07, "r²SCAN+rVV10": 1.18, "range": "0.15 eV, 14% of their mean size", "signs": "agree"}, "energy_over_that_at_5.3_Å_eV": {"rev-vdW-DF2": 0.55, "RPBE": 0.46, "BEEF-vdW": 0.45, "r²SCAN+rVV10": 0.51, "range": "0.10 eV, 20% of their mean size", "signs": "agree"}, "in_rev-vdW-DF2": {"move_off_the_site_Å": 0.19, "height_over_the_clean_face's_outermost_atoms_Å": 0.19, "nearest_neighbours_Å": {"Al": [2.73, 2.73, 2.75, 2.8, 2.8], "Ta": [2.88, 2.88]}, "bader_charge_e": 0.73, "largest_move_of_a_film_atom_Å": 0.08, "it_and_its_neighbours_Å": "Ti 0.00 0.00 0.19; Al 0.01 -2.73 0.04; Al -0.01 2.73 0.04; Al 0.00 0.00 -2.56; Al 2.09 1.38 -1.07; Al -2.09 -1.38 -1.07; Ta 2.11 -1.34 -1.25; Ta -2.11 1.34 -1.25"}}, {"site_under_the_outermost_atoms_Å": 1.1, "sublattice": "B", "the_guest_lies": "in the site", "formation_energy_eV": {"rev-vdW-DF2": 0.32, "RPBE": 0.3, "BEEF-vdW": 0.34, "r²SCAN+rVV10": 0.37, "range": "0.07 eV, 21% of their mean size", "signs": "agree"}, "energy_over_that_at_4.0_Å_eV": {"rev-vdW-DF2": 0.06, "RPBE": 0.04, "BEEF-vdW": 0.04, "r²SCAN+rVV10": 0.05, "range": "0.02 eV, of values near zero", "signs": "agree"}, "in_rev-vdW-DF2": {"move_off_the_site_Å": 0.18, "height_over_the_clean_face's_outermost_atoms_Å": -1.23, "nearest_neighbours_Å": {"Al": [2.77, 2.77, 2.77, 2.77, 2.88, 2.88, 2.88, 2.88], "Ta": [2.79, 2.79, 2.8]}, "bader_charge_e": 0.87, "largest_move_of_a_film_atom_Å": 0.09, "it_and_its_neighbours_Å": "Ti 0.00 0.00 -1.23; Al 2.06 -1.35 0.03; Al 2.06 1.35 0.03; Al -2.06 -1.35 0.03; Al -2.06 1.35 0.03; Ta 0.00 -2.79 -1.25; Ta 0.00 2.79 -1.25; Ta 0.00 0.00 -4.03; Al -2.12 -1.37 -2.62; Al 2.12 1.37 -2.62; Al -2.12 1.37 -2.62; Al 2.12 -1.37 -2.62"}}, {"site_under_the_outermost_atoms_Å": 4.0, "sublattice": "B", "the_guest_lies": "in the site", "formation_energy_eV": {"rev-vdW-DF2": 0.26, "RPBE": 0.27, "BEEF-vdW": 0.29, "r²SCAN+rVV10": 0.32, "range": "0.06 eV, 21% of their mean size", "signs": "agree"}, "in_rev-vdW-DF2": {"move_off_the_site_Å": 0.05, "height_over_the_clean_face's_outermost_atoms_Å": -3.92, "nearest_neighbours_Å": {"Ta": [2.77, 2.77, 2.77, 2.79], "Al": [2.83, 2.83, 2.83, 2.83, 2.88, 2.88, 2.88, 2.88]}, "bader_charge_e": 0.83, "largest_move_of_a_film_atom_Å": 0.12, "it_and_its_neighbours_Å": "Ti 0.00 0.00 -3.92; Ta 0.00 -2.77 -3.97; Ta 0.00 2.77 -3.97; Ta 0.00 0.00 -1.14; Ta 0.00 0.00 -6.71; Al 2.10 -1.37 -2.60; Al -2.10 -1.37 -2.60; Al 2.10 1.37 -2.60; Al -2.10 1.37 -2.60; Al -2.10 -1.36 -5.33; Al 2.10 -1.36 -5.33; Al -2.10 1.37 -5.33; Al 2.10 1.37 -5.33"}}, {"site_under_the_outermost_atoms_Å": 5.3, "sublattice": "A", "the_guest_lies": "in the site", "formation_energy_eV": {"rev-vdW-DF2": 0.6, "RPBE": 0.57, "BEEF-vdW": 0.62, "r²SCAN+rVV10": 0.67, "range": "0.10 eV, 16% of their mean size", "signs": "agree"}, "in_rev-vdW-DF2": {"move_off_the_site_Å": 0.03, "height_over_the_clean_face's_outermost_atoms_Å": -5.31, "nearest_neighbours_Å": {"Al": [2.73, 2.74, 2.74, 2.76, 2.84, 2.84, 2.85, 2.85], "Ta": [2.85, 2.85, 2.85, 2.85]}, "bader_charge_e": 0.92, "largest_move_of_a_film_atom_Å": 0.05, "it_and_its_neighbours_Å": "Ti 0.00 0.00 -5.31; Al 0.00 0.00 -2.58; Al 0.00 2.74 -5.33; Al 0.00 -2.74 -5.33; Al 0.00 0.00 -8.07; Al -2.10 -1.36 -3.95; Al 2.10 1.36 -3.95; Ta 2.11 -1.35 -3.97; Ta -2.11 1.35 -3.97; Al -2.09 1.36 -6.69; Al 2.09 -1.36 -6.69; Ta 2.11 1.36 -6.66; Ta -2.11 -1.36 -6.66"}}], "run_times": ["rev-vdW-DF2 single points on a crystal at several volumes in VASP, 3 runs (1 to 4 atoms): 364 to 539 s each on 16 vCPUs (AMD EPYC).", "RPBE single points on a crystal at several volumes in VASP, 3 runs (1 to 4 atoms): 19 to 73 s each on 16 vCPUs (AMD EPYC).", "BEEF-vdW single points on a crystal at several volumes in VASP, 3 runs (1 to 4 atoms): 347 to 571 s each on 16 vCPUs (AMD EPYC).", "r²SCAN+rVV10 single points on a crystal at several volumes in VASP, 3 runs (1 to 4 atoms): 100 to 232 s each on 16 vCPUs (AMD EPYC).", "a search with the learned potential PET-MAD, 5 runs (54 atoms): 27 to 44 s each on 16 vCPUs (AMD EPYC, Intel Xeon).", "rev-vdW-DF2 relaxation of a slab in VASP, with the learned potential PET-MAD choosing the steps, 6 runs (54 atoms): 290 to 484 s each on 16 vCPUs (AMD EPYC, Intel Xeon).", "rev-vdW-DF2 single point on a slab in VASP, with Bader's charges by critic2, 5 runs (54 atoms): 288 to 584 s each on 16 vCPUs (AMD EPYC).", "RPBE, BEEF-vdW and r²SCAN+rVV10 single points on a slab in VASP, 5 runs (54 atoms): 1,197 to 2,385 s each on 16 vCPUs (AMD EPYC, Intel Xeon).", "rev-vdW-DF2 test for spin in VASP, 5 runs (54 atoms): 876 to 1,921 s each on 16 vCPUs (AMD EPYC, Intel Xeon)."]}